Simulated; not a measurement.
{"formula": "NbTeS4", "space_group": "P-1", "property": "large polarons", "method": {"name": "r²SCAN+rVV10, by Fröhlich's model and Feynman's solution of it, from the band masses, the Born charges and the vibrations at Γ, with the response to a field in r²SCAN", "program": "dft", "known_error": "In our tests on six simple semiconductors and halides, the electrons' coupling lay within 20% of the value that follows from measurements in five (listed by Devreese, arXiv:cond-mat/0004497) and was half of it in CuCl (whose measured phonon we took from memory), and holes, edges of d or f bands and compounds of Pb, Bi or Po weren't tested."}, "notes": ["Spin–orbit coupling is left out. Where an edge is made of the levels of Te, other than s levels, it can change that carrier's mass severalfold, and the other values change with the mass.", "Masses are in electron masses, at the polar phonons' energy from each band edge, and α is the Fröhlich coupling. The model leaves out short-range forces, which can trap a carrier whatever its α.", "Here k is in the reciprocal vectors of the cell that is given."], "caution": "Some of these results are doubtful; see the notes after them.", "values": {"electron_frohlich_coupling": null, "electron_polaron_binding_meV": null, "electron_polaron_mass_m_e": null, "hole_frohlich_coupling": 0.619, "hole_polaron_binding_meV": 13, "hole_polaron_mass_m_e": 1.6, "mean_longitudinal_polar_phonon_meV": 22}, "structure": {"cell": {"a": 6.283, "b": 6.405, "c": 8.461, "alpha": 103.22, "beta": 116.81, "gamma": 95.66}, "sites": [["Nb", "2i", 0.2224, 0.4994, 0.5], ["Te", "2i", 0.305, 0.8203, 0.956], ["S", "2i", 0.1452, 0.4172, 0.7544], ["S", "2i", 0.1206, 0.8481, 0.6401], ["S", "2i", 0.3284, 0.4001, 0.2348], ["S", "2i", 0.4524, 0.7266, 0.3848]], "relaxed_in": "r²SCAN+rVV10", "starting_structure": "a calculated one from the Alexandria database"}, "ground_state": {"method": "r²SCAN+rVV10", "program": "dft", "energy_above_hull_meV_per_atom": 80, "magnetic_order": "none"}, "notes_on_the_results": {"notes": ["ε∞ is 11.03 and ε₀ is 14.0, and 1/ε∞ − 1/ε₀, as a mean over directions, is 0.0174. The longitudinal polar modes that screen most lie between 9 and 37 meV. One mean stands for them only roughly.", "Electrons, at the zone-boundary point k = (0, 0.5, 0): the conductivity mass is 0.90, and α uses ⟨√m⟩² = 1.0. Summed over the polar modes, α is 0.46, and with a mean phonon of 21 meV the length √(ħ/2mω) is 13.2 Å. The polaron is bound by 9.8 meV, and its mass is 0.98. With the band's anisotropy, the coupling is taken to add to the polaron's mass as α = 0.53 would in a round band. By direction and band, the masses run from about 0.47 to 2.0 or more, so one mass stands for them only roughly. None of these numbers for the electrons counts as a value, since in r²SCAN+rVV10 another valley at the zone-boundary point k = (0.5, 0.5, −0.5), or a flat stretch of the band, lies within 0.05 eV of their edge, and the model leaves that out.", "Holes, at a point near k = (0.46, −0.19, 0.05): the conductivity mass is 1.4, and α uses ⟨√m⟩² = 1.7. Summed over the polar modes, α is 0.62, and with a mean phonon of 21 meV the length √(ħ/2mω) is 10.3 Å. The polaron is bound by 13.2 meV, and its mass is 1.6. With the band's anisotropy, the coupling is taken to add to the polaron's mass as α = 0.73 would in a round band. By direction and band, the masses run from about 0.64 to 4.4 or more, so one mass stands for them only roughly.", "With so narrow a calculated gap, ε∞ and a light band's mass can be far off, and the polarons' values with them.", "The remaining notes are on the crystal's structure and ground state.", "The crystal's relaxation moved far from the starting structure.", "In r²SCAN+rVV10, a gap as narrow as this crystal's is often half the real one, or less."]}, "run_times": {"this_property": ["r²SCAN+rVV10 finite-difference Γ-point phonons with their ground state (12 atoms, 144 k-points): 6.3 min on 16 vCPUs (Intel Xeon).", "r²SCAN DFPT permittivity and Born charges with their ground state (12 atoms, 144 k-points, 504-point k-mesh for the density and further k-points of its own for the field's response): 7.2 min on 16 vCPUs (Intel Xeon).", "r²SCAN+rVV10 single point with band energies, 5 runs (12 atoms, 96 k-points): from 7 s (bands at 7 k-points) to 24 s (bands at 393 k-points) on 16 vCPUs (Intel Xeon), summing to 65 s.", "Together these used 3.9 vCPU-hours."]}}